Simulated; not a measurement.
{"formula": "Hf4CuSnC2", "space_group": "P-6m2", "property": "electric field gradients and quadrupole couplings", "method": {"name": "r²SCAN", "program": "dft", "known_error": "In our tests on 74 crystals, 83 quadrupole couplings of various elements lay typically 10% from the measured ones, and within 25% four times in five, though small ones can be far off."}, "notes": ["The gradients are for atoms at rest. Vzz is the tensor's principal value of largest size. A coupling is the size of eQVzz/h, for the isotope's tabulated quadrupole moment Q (Stone, IAEA, INDC(NDS)-0833, 2021). A site's number counts its element's sites in the structure's order.", "Spin–orbit coupling is left out, which can move the gradients at and beside Hf and Sn. In our tests it moved some heavy elements' by next to nothing, and Bi's in Bi₂Se₃ by over half."], "caution": "Some of these results are doubtful; see the notes after them.", "structure": {"cell": {"a": 3.295, "c": 13.909}, "sites": [["Hf", "2g", 0, 0, 0.3276], ["Hf", "2h", "1/3", "2/3", 0.1465], ["Cu", "1a", 0, 0, 0], ["Sn", "1d", "1/3", "2/3", 0.5], ["C", "2i", "2/3", "1/3", 0.2401]], "relaxed_in": "r²SCAN", "starting_structure": "a calculated one from the Open Quantum Materials Database"}, "values": {"sites": {"Hf1": {"Vzz_1e21_V_per_m2": 10.5, "asymmetry": 0.0, "isotope": "177Hf", "quadrupole_coupling_size_MHz": 858, "highest_NQR_line_MHz": 184}, "Hf2": {"Vzz_1e21_V_per_m2": 4.26, "asymmetry": 0.0, "isotope": "177Hf", "quadrupole_coupling_size_MHz": 347, "highest_NQR_line_MHz": 74.4}, "Cu": {"Vzz_1e21_V_per_m2": -5.93, "asymmetry": 0.0, "Vzz_axis": "along c", "isotope": "63Cu", "quadrupole_coupling_size_MHz": 31.5, "highest_NQR_line_MHz": 15.8}, "Sn": {"Vzz_1e21_V_per_m2": -28.2, "asymmetry": 0.0}, "C": {"Vzz_1e21_V_per_m2": 0.18, "asymmetry": 0.0}}}, "ground_state": {"method": "r²SCAN", "program": "dft", "energy_above_hull_meV_per_atom": 100, "magnetic_order": "none"}, "notes_on_the_results": {"notes": ["By Löwdin's projections, Cu's d orbitals hold 9.66 electrons, and dxy + dx²−y² − (dxz + dyz)/2 − dz² is +0.04, with z along the axis of Vzz. These counts move charge from anions to cations, so they compare only between sites with like neighbours, and to about 0.03 electron. A positive imbalance makes Vzz more positive, but uneven p orbitals, which aren't counted, often outweigh it.", "At Hf1, Hf2, Sn and C, a coarser mesh of k-points may change the gradient by up to a quarter, or by 0.04 × 10²¹ V/m² where it is small."]}, "run_times": {"this_property": ["r²SCAN single point with electric field gradients (8 atoms, 3,750 k-points): 30 s on 16 vCPUs (Intel Xeon).", "r²SCAN single point with electric field gradients (8 atoms, 1,805 k-points): 86 s on 4 vCPUs (Intel Xeon).", "r²SCAN single point (8 atoms, 900 k-points): 78 s on 4 vCPUs (Intel Xeon).", "Together these used 19 vCPU-minutes."]}}